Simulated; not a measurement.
{"formula": "Lu2Ti2O7", "space_group": "C2/m", "property": "electronic permittivity and Born charges", "method": {"name": "HSE06 perturbation theory, with the ions held, on the structure from r²SCAN", "program": "dft", "known_error": "In our tests of HSE06 on 19 crystals without moments, the electronic permittivity was typically 2% from the measured one, and at worst 35% too low."}, "notes": ["The indices and the reflectance, at normal incidence, hold well below the gap and above the vibrations, and the polarisability is by Clausius and Mossotti's relation. A single permittivity is a mean over directions, and the single index and the reflectance follow from the mean electronic permittivity. The principal indices are listed lowest first, and the birefringence is their spread.", "Tensors have x along a and y in the plane of a and b, and a Born tensor is that of the atom at its site's listed position, with a row for each direction of the field. An element's sites are numbered in the structure's order.", "The structure's stability wasn't tested in HSE06.", "The remaining notes are on the crystal's structure and ground state.", "In a wide-gap oxide of Ti, V, Nb, Ta, Mo or W, the gap in r²SCAN is typically 0 to 15% below the measured edge of absorption, by our tests."], "structure": {"cell": {"a": 6.604, "b": 9.221, "c": 5.217, "beta": 100.91}, "sites": [["Lu", "4g", 0, 0.3115, 0], ["Ti", "4i", 0.2488, 0, 0.3995], ["O", "2c", 0, 0, 0.5], ["O", "4i", 0.4271, 0, 0.7246], ["O", "8j", 0.2315, 0.1658, 0.2053]], "relaxed_in": "r²SCAN", "starting_structure": "a calculated one from the Alexandria database"}, "values": {"electronic_permittivity": 3.72, "refractive_index": 1.93, "principal_refractive_indices": [1.905, 1.905, 1.973], "birefringence": 0.069, "reflectance_below_the_gap": 0.1, "electronic_polarisability_Å3_per_formula_unit": 17.7, "electronic_permittivity_tensor": [[3.88, 0, -0.06], [0, 3.63, 0], [-0.06, 0, 3.64]], "born_charges_e": [{"site": "Lu", "mean": 3.87, "tensor": [[3.81, 0, 0.04], [0, 3.99, 0], [0.02, 0, 3.82]]}, {"site": "Ti", "mean": 4.65, "tensor": [[5.53, 0, -0.35], [0, 4.1, 0], [-0.31, 0, 4.33]]}, {"site": "O1", "mean": -2.69, "tensor": [[-5.8, 0, 1.42], [0, -0.9, 0], [1.6, 0, -1.39]]}, {"site": "O2", "mean": -2.46, "tensor": [[-2.3, 0, -0.95], [0, -1.81, 0], [-0.65, 0, -3.26]]}, {"site": "O3", "mean": -2.36, "tensor": [[-2.07, 0.08, 0.27], [0.3, -2.91, 1.43], [0.07, 1.47, -2.1]]}]}, "ground_state": {"method": "r²SCAN", "program": "dft", "energy_above_hull_meV_per_atom": 21, "magnetic_order": "none"}, "notes_on_the_results": {"notes": ["The remaining notes are on the crystal's structure and ground state.", "The crystal lies 21 meV per atom above another structure of this formula, one built by analogy with a form of Tb₂Ti₂O₇, in space group P2_1."]}, "run_times": {"this_property": ["HSE06 single point (11 atoms, 24 k-points): 11 s on 16 vCPUs (AMD EPYC).", "HSE06 DFPT permittivity and Born charges with their ground state, 2 runs (11 atoms): 5.9 min (24 k-points) and 8.5 min (64 k-points) on 16 vCPUs (AMD EPYC).", "Together these used 3.9 vCPU-hours."]}}